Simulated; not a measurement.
{"formula": "TiVMnN", "space_group": "I4mm", "property": "optical response and colour of a metal", "method": {"name": "r²SCAN", "program": "dft", "known_error": "In our tests on 21 metals, its reflectance near 633 nm missed the measured one by 4 percentage points in the median, but by 19 to 28 in copper, TiN and AuAl₂, and in an earlier test by 38 in VN."}, "notes": ["The spectrum is that of independent particles, without local fields or spin–orbit coupling. The free electrons' damping isn't calculated, but taken as 0.1 eV. The transitions between bands are smeared by 0.1 eV, and their lifetimes, which would smooth peaks and dips, are left out.", "A reflectance is a flat surface's at normal incidence, and the colour is that of its mirror reflection in daylight. They and ε are means over polarisations. The film is free-standing and has that mean ε, and the sunlight is AM1.5G. The sphere is far smaller than the wavelength, and a value for a range is a mean over photon energy. The dip is the lowest clear local minimum from 390 to 750 nm, and its place is only rough.", "These are the figures of the magnetic order that is given, and can change much with that order. The plasma energy and colour can be far off if the moments are false.", "The lowest plasmon is taken as the first energy at which ε₁ rises through zero with an ε₂ under 2, or under 5 if that zero is sharp. The strongest peak of energy loss can lie far higher. Over 8 eV ε₁ often grazes zero, so the plasmon can be many eV wide, and another zero could have counted. Its energy hasn't been tested against measurement.", "The remaining notes are on the crystal's structure and ground state.", "r²SCAN can give a metal moments that are too large, or that the real one lacks, and can choose the wrong order."], "structure": {"cell": {"a": 3.027, "c": 10.148}, "sites": [["Ti", "2a", 0, 0, 0], ["V", "2a", 0, 0, 0.3106], ["Mn", "2a", 0, 0, 0.6936], ["N", "2a", 0, 0, 0.5065]], "relaxed_in": "r²SCAN", "starting_structure": "a calculated one from the Alexandria database"}, "values": {"unscreened_plasma_energy_of_free_electrons_eV": 3.55, "least_unscreened_plasma_energy_over_polarisations_eV": 2.44, "polarisation_of_plasmon_and_onset": "across c", "lowest_plasmon_eV": 11.95, "interband_onset_eV": null, "reflectance_percent": {"450 nm": 50, "550 nm": 49, "633 nm": 49, "650 nm": 49}, "permittivity_at_633_nm": {"ε1": 8.7, "ε2": 19}, "dip_in_reflectance": {"wavelength_nm": 490, "reflectance_percent": 48}, "interband_ε2": {"0.5 eV": 8.3, "0.75 eV": 23, "1 eV": 36, "1.25 eV": 28, "1.5 eV": 23, "2 eV": 19, "3 eV": 22, "5 eV": 8.6}, "colour_CIELAB": {"L*": 75, "a*": 1, "b*": -1, "C*": 2}, "sunlight_absorbed_by_an_opaque_piece_percent": 47, "daylight_through_a_10_nm_film_percent": 22, "width_of_hyperbolic_range_eV": 0.03, "absorption_of_a_small_sphere_in_water_um2_per_um3": {"400 to 700 nm": 10, "700 to 1350 nm": 4.6}, "mean_interband_ε2_from_800_to_2500_nm": 26}, "ground_state": {"method": "r²SCAN", "program": "dft", "energy_above_hull_meV_per_atom": 97, "magnetic_order": "ferrimagnetic"}, "notes_on_the_results": {"notes": ["The free electrons' plasma energy is 3.55 eV (4.0 across c and 2.4 along c). The plasmon is given for light polarised across c, where the crystal conducts best. That polarisation's ε₁ first rises through zero at 0.55 eV, but with an ε₂ of 24 that is too damped to count as a plasmon. The lowest zero that is sharp, or has little loss, is the plasmon at 11.95 eV.", "Up to 8 eV, the mean ε₂ of the transitions between bands has local peaks of 36 at 1.0 eV and 22 at 2.9 eV. For light polarised across c, the ε₂ of the transitions between bands is already over 1 at 0.3 eV, the lowest energy that is looked at, so no onset is given. A clear window, in which it stays under 1 just above the plasmon, is looked for only where the plasmon lies under 5 eV.", "At 633 nm, depending on the polarisation, it reflects 47% across c and 51% along c, a contrast of 4 points.", "The absorption of a small sphere of it in water has no strong, clear peak between 0.5 and 5 eV, but rises to 58 μm² per μm³ by 5 eV. The sphere's plasmon needs ε₁ near −3.5 and a small ε₂.", "From 3.23 eV to 3.61 eV, ε₁ is negative for one polarisation and positive for another, and that is the widest of several such stretches. But to count as hyperbolic it has to be larger in size than ε₂ in both, and no such range is 0.05 eV wide. Within that stretch it comes nearest at 3.36 eV, where ε is −2.7 + 17i across c and 1.3 + 18i along c."]}, "run_times": {"this_property": ["r²SCAN single point with independent-particle optics (4 atoms, 4,608 k-points, 55 bands, k·p interpolation between the k-points, spin-polarised): 5.5 min on 4 vCPUs (Intel Xeon)."]}}